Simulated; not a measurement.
{"formula": "PbAlF5", "space_group": "I4/m", "property": "refractive index and optical absorption", "method": {"name": "r²SCAN with spin–orbit coupling, by independent particles, with the shift that would give HSE06's gap without the coupling, and without excitons, local fields or phonons", "program": "dft", "known_error": "In our tests it missed 15 measured gaps of compounds of Tl, Pb or Bi by 0.4 eV on average, mostly too low, and eight refractive indices were 4% too high."}, "notes": ["Each transition is smeared by 0.1 eV, which limits how well an onset is placed.", "In our tests on five halides of Tl or Pb, HSE06's gap with the coupling was 0.4 to 1.0 eV narrower than the measured one.", "The remaining notes are on the crystal's structure and ground state.", "Without spin–orbit coupling, the gap in r²SCAN of a halide of Tl or Pb is typically about 10% too narrow.", "With spin–orbit coupling a gap in r²SCAN is usually too narrow, so it needn't be nearer the real one than the gap without."], "caution": "The crystal's structure or ground state is in some doubt; see the notes after the results.", "values": {"refractive_index_at_long_wavelengths": 1.63, "electronic_permittivity": 2.65, "refractive_index_at_589_nm": 1.65, "refractive_index_at_589_nm_by_polarisation": {"across c": 1.64, "along c": 1.66}, "birefringence_at_long_wavelengths": 0.013, "birefringence_at_589_nm": 0.013, "abbe_number": 46, "onset_of_direct_absorption_at_1_per_μm_eV": 6.39, "onset_above_band_gap_eV": 0.1, "onset_of_direct_absorption_at_10_per_μm_eV": 6.55, "direct_absorption_at_589_nm_per_μm": 0, "efficiency_of_an_ideal_solar_cell_0.5_μm_thick_by_direct_absorption_percent": 0.0}, "structure": {"cell": {"a": 14.258, "c": 7.193}, "sites": [["Pb", "8h", 0.0514, 0.2239, 0], ["Pb", "8h", 0.2602, 0.4255, 0], ["Al", "4c", 0, 0.5, 0], ["Al", "4e", 0, 0, 0.252], ["Al", "8h", 0.1807, 0.6633, 0], ["F", "2a", 0, 0, 0], ["F", "2b", 0, 0, 0.5], ["F", "4d", 0, 0.5, 0.25], ["F", "8h", 0.0631, 0.3894, 0], ["F", "8h", 0.1134, 0.5528, 0], ["F", "8h", 0.2331, 0.2533, 0], ["F", "16i", 0.0468, 0.8836, 0.2463], ["F", "16i", 0.1004, 0.7084, 0.1717], ["F", "16i", 0.107, 0.2468, 0.3273]], "relaxed_in": "r²SCAN", "starting_structure": "a calculated one from the Materials Cloud three-dimensional crystals database, as copied in the data set Massive Atomic Diversity"}, "ground_state": {"method": "r²SCAN", "program": "dft", "energy_above_hull_meV_per_atom": 5, "magnetic_order": "none"}, "notes_on_the_results": {"notes": ["Every transition is moved up by 0.96 eV, which without the coupling would make the least direct gap 7.01 eV, as in HSE06. The coupling narrows r²SCAN's least direct gap by 0.61 eV, to 5.43 eV, which the shift makes 6.39 eV. It narrows r²SCAN's band gap by 0.53 eV, and the same change turns the 6.82 eV in HSE06 into 6.29 eV.", "The polarisations' onsets lie close together: their spread, from where one reaches 1 per μm to where all do, is 0.01 eV.", "Up to 13 eV, the mean ε₂, smoothed by 0.1 eV, has peaks of 3.8 at 7.0 eV, 3.3 at 8.7 eV and 3.2 at 9.5 eV.", "Without the coupling, by the same functional and shift, absorption would reach 1 per μm at 7.02 eV, which is 0.20 eV above its band gap of 6.82 eV; the spread between polarisations would be 0.13 eV; the index at 589 nm would be 1.63; the Abbe number would be 53.3; a film's efficiency would be 0.0%.", "The remaining notes are on the crystal's structure and ground state.", "The ground state's band edges weren't searched for again with spin–orbit coupling, so its gap with that may be too wide."]}, "run_times": {"this_property": ["r²SCAN single point, 2 runs (56 atoms): 16 s (81 k-points) and 31 s (24 k-points) on 16 vCPUs (Intel Xeon).", "HSE06 single point with band energies (56 atoms, 3×3×3 k-mesh, bands at 6 k-points): 93 s on 32 vCPUs (Intel Xeon).", "r²SCAN+SOC single point with band energies (56 atoms, 24 k-points, with a search for the band edges over many further k-points): 1.9 min on 16 vCPUs (Intel Xeon).", "r²SCAN+SOC single point with independent-particle optics (56 atoms, 45 k-points, 360-point k-mesh for the optics, 756 bands): 24 min on 16 vCPUs (Intel Xeon).", "r²SCAN single point with independent-particle optics, 2 runs (56 atoms, 378 bands): 1.7 min (24 k-points, k·p interpolation between the k-points) and 3.6 min (45 k-points, 360-point k-mesh for the optics) on 16 vCPUs (Intel Xeon).", "Together these used 9.3 vCPU-hours."]}}